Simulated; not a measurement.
{"material": "rutile TiO₂ with 1 Hf for Ti in 8 formula units, as a (001) film at −2% biaxial strain", "wanted": "its permittivity, soft modes and gap, as a capacitor's dielectric", "series": ["rutile TiO₂ with 1 M for Ti in 8 formula units, as a (001) film at −2% biaxial strain: M changes", "rutile TiO₂ with 1 Hf for Ti in 8 formula units, as a (hkl) film at −2% biaxial strain: the film's plane changes", "rutile TiO₂ with 1 Hf for Ti in 8 formula units, as a (001) film under biaxial strain: the strain changes"], "method": "Plane-wave PAW DFT in VASP 6.6.1 (a patched build, r10), at 0 K and without spin, in a neutral periodic cell, Ti₇HfO₁₆. It has a cutoff of 600 eV, mostly the GW potentials, a correction for Pulay stress, and 16 k-points, moved a quarter of a step off Γ. The learned potential PET-MAD searched for distortions from 33 shaken starts, and PBEsol relaxed its lowest minimum. Each functional relaxed the atoms and the lattice itself, and went on downhill wherever a vibration at Γ was unstable, alone or with a strain, whose stiffness was taken from the learned potential. So only distortions with this cell's period were tried. The film is a bulk cell with no surfaces, which can stretch and shear out of its plane. Its strain is counted from the stress-free cell's lattice in the same functional, with the shear that its dopants' order gives it, and is positive in tension. Force constants are by central differences: along all 69 directions in PBEsol, and along the soft and polar ones (13 in r²SCAN+rVV10 and 17 in the LDA) in the others, with PBEsol's between the rest. Optical permittivities and Born charges are by perturbation theory, which VASP doesn't have for meta-GGAs. So each permittivity that is labelled r²SCAN+rVV10 has that functional's structure and forces, but PBEsol's optical part and Born charges on that structure. For fields of 1 MV/cm, the atoms are relaxed at fixed strain under the field's forces on their zero-field Born charges, with the symmetry that the field leaves. Gaps are on a finer mesh through Γ. A hybrid's is for the r²SCAN+rVV10 structure, as PBEsol's gap there plus the hybrid's change from it on a coarse mesh. The dielectric-dependent hybrid is PBE0 with its share of exact exchange set to 1 over PBEsol's mean optical permittivity there.", "definitions": "Permittivities are relative and at fixed strain, for one domain with classical ions at 0 K, and have no part from moving walls, hopping defects or carriers. a, b and c are the conventional axes of the ideal rutile structure, as this cell deforms them. Where it shears them, values along a, b and c are along the three perpendicular directions that lie nearest to them. A mean is a third of the trace. A numerical range is for every force constant being 0.1 eV/Å² stiffer or softer, and a permittivity is given as over a value where a direction that carries a dipole is too flat to resolve. The permittivity between two fields is the change in electric displacement over the change in field, each applied to the relaxed cell. An axis's soft mode is the lowest transverse vibration that gives at least a tenth of the ions' permittivity along it, or else the one that gives most. Where several give about a tenth, a slight change in the forces can change which that is. Even with no strain, a film's plane can split equal vibrations, and so their share. A negative frequency is an imaginary one. A polar distortion is one that allows a polarisation which the ions on their ideal sites wouldn't, and may be only a dopant's off-centring. Shifts are from the nearest ideal sites, less the anions' mean shift. Their polarisation has no part from the electrons, and includes that of the atoms that move around a dopant or vacancy, which isn't ferroelectricity. Space groups hold within 0.012 Å, and coordinations are Hoppe's effective ones. A cell's framework is the bonds of the cations on Ti's sites, up to 1.3 times each one's mean length. The cell counts as its phase while it keeps most of the ideal framework's bonds, gains few others, and keeps roughly its shape, so it may be tilted, distorted, or rebuilt around a dopant.", "known_errors": ["Against measurements, where the first method is judged by marks that were set beforehand. In these checks alone, a cell with any polar distortion counts as having a 1/ε of 0, since none of the measured crystals is ferroelectric.", "1/ε of rutile, anatase, SnO₂ and GeO₂ at room temperature, in r²SCAN+rVV10, PBEsol and the LDA: 7 values are off by a mean 27%, 31% and 21%, or with signs −23%, −31% and −19% (mark 20%). That misses.", "1/ε of rutile, titanates and BaZrO₃ under 50 K, in r²SCAN+rVV10, PBEsol and the LDA: 6 values are off by a mean 32%, 49% and 31%, or with signs −27%, −49% and −2.7% (mark 20%). That misses.", "1/ε between undoped oxides or their axes, in r²SCAN+rVV10, PBEsol and the LDA: 20 changes are off by 23%, 24% and 26% of their mean size (mark 50%); the sign is right in 20, 20 and 20 of 20 (mark 80%). That passes. Scored again afterwards, with each polar cell's own permittivity: 20 changes are off by 24%, 26% and 26% of their mean size; the sign is right in 20, 19 and 20 of 20.", "1/ε with doping or alloying, in rutile, perovskites and MgO, where Al in rutile has only a sign, in r²SCAN+rVV10, PBEsol and the LDA: 7 changes are off by 132%, 122% and 136% of their mean size (mark 50%); the sign is right in 8, 5 and 7 of 10 (mark 80%). That misses. Scored again afterwards, with each polar cell's own permittivity: 7 changes are off by 62%, 72% and 63% of their mean size; the sign is right in 8, 6 and 7 of 10.", "Anatase's soft mode under strain, with no measurement on strained rutile, in r²SCAN+rVV10, PBEsol and the LDA: 3 changes are off by 113%, 121% and 62% of their mean size (mark 50%); the sign is right in 3, 3 and 3 of 3 (mark 100%). That misses.", "SrTiO₃'s permittivity between ±1 MV/cm at room temperature, from a fit that is probably extrapolated, and which of two directions in rutile a field lowers more, in r²SCAN+rVV10, PBEsol and the LDA: 1 value is off by 39%, 54% and 17%, or with signs 39%, 54% and 17% (mark 30%); the sign is right in 1, 1 and 1 of 1 (mark 100%). That misses.", "Undoped oxides' soft modes at room temperature, in r²SCAN+rVV10, PBEsol and the LDA: 11 values are off by a mean 17%, 27% and 15%, or with signs −14%, −27% and −9% (mark 15%). That misses.", "Lattice constants from rutile to RuO₂, IrO₂ and SnO₂, in r²SCAN+rVV10, PBEsol and the LDA: 6 changes are off by 10%, 17% and 16% of their mean size (mark 20%); the sign is right in 6, 6 and 6 of 6 (mark 100%). That passes.", "Undoped oxides' lattice constants at room temperature, in r²SCAN+rVV10, PBEsol and the LDA: 12 values are off by a mean 0.2%, 0.3% and 1.2%, or with signs −0.2%, −0.3% and −1.2% (mark 0.5%). That passes.", "Undoped oxides' optical permittivity, which for the first method is PBEsol's on its structure, in r²SCAN+rVV10, PBEsol and the LDA: 7 values are off by a mean 15%, 16% and 15%, or with signs 15%, 16% and 15% (mark 10%). That misses.", "Undoped oxides' gaps, mostly optical ones, in HSE06, the dielectric-dependent hybrid, r²SCAN+rVV10, PBEsol and the LDA: 18 values are off by a mean 8%, 6%, 29%, 42% and 40%, or with signs −2.6%, 3.0%, −29%, −42% and −40% (mark 10%); 11 changes are off by 38%, 20%, 38%, 48% and 43% of their mean size (mark 50%); the sign is right in 10, 11, 10, 9 and 10 of 11 (mark 80%). That passes.", "Undoped rutile TiO₂ is much too soft here. Its permittivity in r²SCAN+rVV10 is about 270 along a and 440 along c, against a measured 90 and 167 at room temperature, and 115 and 251 at 4 K (Samara and Peercy). So it probably turns polar too readily with strain or dopants. In PBEsol even the stress-free crystal distorts, by its vibration at (½, ½, ¼), which the real one doesn't.", "A ferroelectric cell's permittivity is that of one frozen domain. So a dopant or strain that makes it more polar can lower it here, and yet raise it at room temperature, by bringing the Curie point nearer. No such permittivity has a check against measurements.", "A finer k-mesh moved a soft mode's force constant by up to 0.1 eV/Å² in rutile, anatase and SrTiO₃, which is about 3% of a permittivity of 100, and 30% of one of 1,000. Equivalent axes can differ by as much. Four cases were repeated whole on finer meshes, which moved their gaps by under 1%.", "In the first 63 repeats in Quantum ESPRESSO, with other potentials, PBEsol's 1/ε differed by a median 3%. Soft crystals differed more: KTaO₃'s permittivity was about 330 here and 2,500 there, and BaO's 109 and 75.", "A doped cell is one arrangement, and not an average over them. So the arrangement, and the cell's shape, can decide the sign of a change, and of a trend with the share.", "The learned potential slightly favours polar forms. Of the first 135 cells that were searched again from another seed, two ended lower, by 1 and 4 meV per formula unit. "], "static_permittivity_normal_to_the_film": {"r²SCAN+rVV10": 291, "PBEsol": 400, "LDA": 232}, "static_permittivity_along_a_b_c": {"r²SCAN+rVV10": [169, 169, 291], "PBEsol": [140, 140, 400], "LDA": [186, 186, 232]}, "mean_static_permittivity": {"r²SCAN+rVV10": 209, "PBEsol": 227, "LDA": 202}, "principal_static_permittivities": {"r²SCAN+rVV10": [110, 191, 327], "PBEsol": [120, 137, 424], "LDA": [105, 195, 305]}, "optical_permittivity_along_a_b_c": {"PBEsol on the r²SCAN+rVV10 structure": [7.07, 7.07, 8.11], "PBEsol": [6.94, 6.94, 8.05], "LDA": [7.15, 7.15, 8.17]}, "normal to the film": {"static_permittivity's_numerical_range": {"r²SCAN+rVV10": [261, 332], "PBEsol": [340, 496], "LDA": [214, 255]}, "permittivity_between_fields_of_±1_MV_per_cm": {"r²SCAN+rVV10": 218, "PBEsol": 262, "LDA": 190}, "polarisation_gained_in_each_field_uC_per_cm2": {"r²SCAN+rVV10": [19.21, 19.21], "PBEsol": [23.13, 23.13], "LDA": [16.77, 16.77]}, "energy_stored_in_each_field_J_per_cm3": {"r²SCAN+rVV10": [8.25, 8.25], "PBEsol": [9.55, 9.55], "LDA": [7.57, 7.57]}}, "soft_mode_along_a_b_c_per_cm": {"r²SCAN+rVV10": [50, 50, 50], "PBEsol": [51, 51, 51], "LDA": [46, 46, 76]}, "its_share_of_the_ions'_permittivity": {"r²SCAN+rVV10": [0.39, 0.39, 0.12], "PBEsol": [0.23, 0.23, 0.47], "LDA": [0.44, 0.44, 0.45]}, "the_cell's_lowest_and_highest_optical_vibration_per_cm": {"PBEsol": [45, 843]}, "gap_eV": {"r²SCAN+rVV10": 2.35, "PBEsol": 1.98, "LDA": 1.95, "HSE06": 3.57, "dielectric-dependent hybrid": 3.22}, "dielectric-dependent_hybrid's_share_of_exact_exchange": 0.135, "space_group": {"r²SCAN+rVV10": "C2/m", "PBEsol": "C2/m", "LDA": "C2/m"}, "a_b_c_A": {"r²SCAN+rVV10": [4.528, 4.528, 3.026], "PBEsol": [4.538, 4.538, 3.016], "LDA": [4.495, 4.495, 2.996]}, "angles_deg": {"r²SCAN+rVV10": [90.0, 90.0, 90.5], "PBEsol": [90.0, 90.0, 90.7], "LDA": [90.0, 90.0, 90.4]}, "volume_per_formula_unit_A3": {"r²SCAN+rVV10": 31.03, "PBEsol": 31.06, "LDA": 30.27}, "mean_polar_shift_of_Ti_along_a_b_c_A": {"r²SCAN+rVV10": [0.0, 0.0, 0.0], "PBEsol": [0.0, 0.0, 0.0], "LDA": [0.0, 0.0, 0.0]}, "as_a_film": {"normal_along_a_b_c": [0.0, 0.0, 1.0], "mean_stress_in_the_plane_GPa": {"r²SCAN+rVV10": -8.0, "PBEsol": -7.4, "LDA": -8.2}, "energy_over_the_stress-free_cell_meV_per_formula_unit": {"r²SCAN+rVV10": 30.4, "PBEsol": 28.2, "LDA": 30.5}}, "what_explains_them_in_r²SCAN+rVV10": {"by_element": {"Ti": {"mean_bond_A": 1.945, "shortest_bond_A": 1.889, "coordination": 5.9, "largest_shift_A": 0.09, "mean_PBEsol_born_charge_along_a_b_c_e": [6.29, 6.29, 7.36]}, "Hf": {"mean_bond_A": 2.043, "shortest_bond_A": 2.013, "coordination": 6.0, "largest_shift_A": 0.0, "mean_PBEsol_born_charge_along_a_b_c_e": [6.03, 6.03, 6.99]}, "O": {"largest_shift_A": 0.11, "mean_PBEsol_born_charge_along_a_b_c_e": [-3.13, -3.13, -3.66]}}, "framework's_bonds": {"ideal": 48, "lost": 0, "new": 0}, "valence_edge": {"over_the_mean_potential_at_the_oxygen_cores_eV": 122.76, "elements'_shares": {"O": 0.99}}, "conduction_edge": {"over_the_mean_potential_at_the_oxygen_cores_eV": 125.11, "elements'_shares": {"Ti": 0.95}}}, "changes": {"from": "rutile TiO₂ with 1 Hf for Ti in 8 formula units, as a (001) film at 0% biaxial strain", "1000 over the static permittivity normal to the film": {"r²SCAN+rVV10": -0.7, "PBEsol": -0.6, "LDA": -0.2, "methods_agree_on_the_sign": "too close to tell"}, "1000 over the mean static permittivity": {"r²SCAN+rVV10": -0.2, "PBEsol": 0.3, "LDA": -0.4, "methods_agree_on_the_sign": "too close to tell"}, "the permittivity between fields of ±1 MV/cm normal to the film": {"r²SCAN+rVV10": 6.0, "PBEsol": 11.0, "LDA": -12.0, "methods_agree_on_the_sign": "no"}, "the gap, in eV": {"r²SCAN+rVV10": 0.01, "PBEsol": -0.01, "LDA": 0.01, "HSE06": 0.03, "dielectric-dependent hybrid": -0.01, "methods_agree_on_the_sign": "too close to tell"}}, "r²SCAN+rVV10_structure": {"cell_A": [[4.507, 4.507, 0.0], [4.549, -4.549, 0.0], [-4.53, 0.023, -6.052]], "fractional_positions": {"Ti": "0.3792 0.8912 0.7584; 0.8708 0.3588 0.7416; 0.2512 0.2574 0.5024; 0.6250 0.1250 0.2500; 0.9988 0.9926 0.9976; 0.7513 0.7388 0.5027; 0.4987 0.5112 0.9973", "Hf": "0.1250 0.6250 0.2500", "O": "0.3740 0.1793 0.7479; 0.3739 0.5715 0.7479; 0.0577 0.7589 0.5168; 0.4591 0.7589 0.5168; 0.1250 0.3121 0.2500; 0.1250 0.9379 0.2500; 0.1923 0.4911 0.9832; 0.8760 0.0707 0.7521; 0.8761 0.6785 0.7521; 0.5527 0.2479 0.4964; 0.9437 0.2479 0.4964; 0.6250 0.4305 0.2501; 0.3063 0.0021 0.0036; 0.6973 0.0021 0.0036; 0.6250 0.8195 0.2499; 0.7909 0.4911 0.9832"}}, "run_times": ["a search with the learned potential PET-MAD, 2 runs (24 atoms): 98 to 122 s each on 16 vCPUs (AMD EPYC).", "PBEsol relaxation in VASP, 4 runs (24 atoms): 155 to 301 s each on 16 vCPUs (Intel Xeon).", "PBEsol forces on displaced atoms in VASP, 8 runs (24 atoms): 677 to 1,309 s each on 16 vCPUs (AMD EPYC, Intel Xeon).", "r²SCAN+rVV10 relaxation in VASP, 2 runs (24 atoms): 757 to 1,044 s each on 16 vCPUs (AMD EPYC).", "PBEsol permittivity and Born charges by perturbation theory in VASP, 3 runs (24 atoms): 1,151 to 1,205 s each on 16 vCPUs (AMD EPYC, Intel Xeon).", "r²SCAN+rVV10 forces on displaced atoms in VASP, 9 runs (24 atoms): 422 to 1,037 s each on 16 vCPUs (AMD EPYC, Intel Xeon).", "r²SCAN+rVV10 relaxation under constant forces in VASP, 3 runs (24 atoms): 832 to 1,639 s each on 16 vCPUs (AMD EPYC).", "r²SCAN+rVV10 levels on a fine mesh in VASP (24 atoms): 402 s on 16 vCPUs (Intel Xeon).", "PBEsol relaxation under constant forces in VASP (24 atoms): 755 s on 16 vCPUs (AMD EPYC).", "PBEsol levels on a fine mesh in VASP, 3 runs (24 atoms): 166 to 311 s each on 16 vCPUs (AMD EPYC, Intel Xeon).", "LDA relaxation in VASP, 2 runs (24 atoms): 314 to 325 s each on 16 vCPUs (Intel Xeon).", "LDA forces on displaced atoms in VASP, 4 runs (24 atoms): 514 to 947 s each on 16 vCPUs (AMD EPYC, Intel Xeon).", "LDA permittivity and Born charges by perturbation theory in VASP (24 atoms): 1,163 s on 16 vCPUs (AMD EPYC).", "LDA relaxation under constant forces in VASP (24 atoms): 399 s on 16 vCPUs (Intel Xeon).", "LDA levels on a fine mesh in VASP (24 atoms): 374 s on 16 vCPUs (AMD EPYC).", "HSE06 single point in VASP, 2 runs (24 atoms): 901 to 1,007 s each on 32 vCPUs (AMD EPYC).", "dielectric-dependent hybrid single point in VASP (24 atoms): 821 s on 32 vCPUs (AMD EPYC)."]}